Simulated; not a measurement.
{"formula": "TiVInC", "space_group": "P-6m2", "property": "orbital make-up of the electronic states", "method": {"name": "r²SCAN, with Löwdin's projections of the states", "program": "our DFT code", "known_error": "In our tests on 61 crystals, our DFT code and VASP agreed within 0.05 eV on a centre and 1 point on a share nine times in ten, but another choice of orbitals often changes a share by 10 to 60% of itself, and typically moves a centre by 0.1 eV, or by 0.3 for an early metal's d and 0.7 for a metal's p."}, "notes": ["Our DFT code projects the states on free atoms' orbitals, made orthogonal by Löwdin's method, and our own script averages over energy, so counts and shares are approximate.", "A shell's centre is the mean energy of the middle 80% of its filled states, over all its element's atoms, and its marks are the means around their 10% and 90% points. Its count includes its share of the bonds, so a formally empty shell has one too.", "Energies are from the Fermi level, and states are counted down to −17 eV. A shell may have gaps between its marks, so its centre is a mean and needn't be a level. Weight in a distant band can pull a mark far out, and the centre too.", "Densities of states are of both spins, and are converged to about 5%, except beside narrow peaks and in dips. Those at the Fermi level are averaged over about 0.1 eV, so beside a steep edge they take in its tail.", "The rest of the states lies in shells that aren't named, such as most elements' outer s, or in no orbital, as between the atoms. Most metals' empty p shells aren't projected on, so their neighbours' counts and shares take in part of that weight.", "These states are calculated without spin–orbit coupling, which would split In 5p.", "The remaining notes are on the crystal's structure and ground state.", "r²SCAN can give a metal moments that are too large, or that the real one lacks, and can choose the wrong order."], "structure": {"cell": {"a": 3.077, "c": 13.802}, "sites": [["Ti", "2g", 0, 0, 0.3239], ["V", "2h", "1/3", "2/3", 0.1681], ["In", "1a", 0, 0, 0], ["In", "1d", "1/3", "2/3", 0.5], ["C", "2i", "2/3", "1/3", 0.2427]], "relaxed_in": "r²SCAN", "starting_structure": "a calculated one from the Open Quantum Materials Database"}, "values": {"filled_shells": {"Ti 3d": {"electrons_per_atom": 2.8, "centre_eV": -2.5, "lower_mark_eV": -6.8, "upper_mark_eV": -0.5}, "V 3d": {"electrons_per_atom": 3.8, "centre_eV": -2.32, "lower_mark_eV": -5.8, "upper_mark_eV": -0.4}, "In 5s": {"electrons_per_atom": 1.1, "centre_eV": -5.82, "lower_mark_eV": -9.1, "upper_mark_eV": -2.2}, "In 5p": {"electrons_per_atom": 2.3, "centre_eV": -3.29, "lower_mark_eV": null, "upper_mark_eV": -1.1}, "C 2p": {"electrons_per_atom": 3.3, "centre_eV": -4.07, "lower_mark_eV": -5.4, "upper_mark_eV": -3.0}}, "states_at_the_fermi_level_per_eV_per_atom": 0.42, "mean_states_per_eV_per_atom_in_ranges_from_the_fermi_level": {"−1.5 to 0 eV": 0.53, "−0.3 to 0 eV": 0.42, "0 to 0.3 eV": 0.44, "0 to 1.5 eV": 0.74}, "shares_at_the_fermi_level_percent": {"V 3d": 54, "Ti 3d": 33, "In 5p": 7, "C 2p": 2, "In 5s": 1, "the rest": 3}, "states_at_the_fermi_level_per_eV_per_atom_of_its_element": {"Ti 3d": 0.55, "V 3d": 0.89, "In 5s": 0.014, "In 5p": 0.11, "C 2p": 0.032}}, "ground_state": {"method": "r²SCAN", "program": "our DFT code", "energy_above_hull_meV_per_atom": 7, "magnetic_order": "antiferromagnetic"}, "notes_on_the_results": {"notes": ["Part of In 5p lies far down, among the s bands, which pull its lower mark down to −7.7 eV, so that isn't given as a value.", "Within 1.5 eV of the Fermi level the density of states, per eV and atom and averaged over about 0.1 eV, is highest (1.02) at +1.05 eV. Within 1.5 eV of the Fermi level it is lowest (0.35) at −0.25 eV."]}, "run_times": {"this_property": ["Our DFT code, r²SCAN single point with density of states (8 atoms, 507 k-points, 3,125-point k-mesh for the density of states, spin-polarised): 49 s on 16 vCPUs (AMD EPYC)."]}}